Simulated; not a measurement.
{"formula": "CaBi2O4", "space_group": "C2/c", "property": "point defect", "of": {"defect": "Ca vacancy", "site": ["Ca", "8f", 0.0469, 0.1007, 0.4188]}, "method": {"name": "r²SCAN supercell at one k-point, searched from several starting structures in PBEsol, corrected for its size, and set against HSE06's band edges", "program": "VASP 6.6.1, with our DFT code for the band edges and the permittivity, and pydefect 0.10.1 for the correction", "known_error": "This sort of defect wasn't checked systematically, but donors' levels deeper than 0.1 eV were 0.4 eV from measured ones on average, and anion vacancies' 0.6 eV; formation energies were 0.5 eV off for Schottky and Frenkel pairs, nearly all in halides, and a like calculation of neutral oxygen vacancies was 0.8 eV off."}, "notes": ["The band edges are HSE06's, by our DFT code, 3.7 eV apart. Aligned by the mean electrostatic potential, HSE06's valence-band top lies 0.49 eV below r²SCAN's, and its conduction-band bottom 0.18 eV above r²SCAN's, whose gap is 2.99 eV with the supercell's settings. These values leave out spin–orbit coupling, which narrows the ground state's gap by 0.12 eV. Unless it is said below, a deep level stays put while those edges move, so its depth changes by that edge's shift.", "Only the nearest neighbours are listed, so longer bonds may be left out.", "The remaining notes are on the crystal's structure and ground state.", "With spin–orbit coupling a gap in r²SCAN is usually too narrow, so it needn't be nearer the real one than the gap without."], "caution": "Some of these results are doubtful; see the notes after them.", "structure": {"cell": {"a": 16.814, "b": 11.64, "c": 12.342, "beta": 125.02}, "sites": [["Ca", "8f", 0.0469, 0.1007, 0.4188], ["Ca", "8f", 0.2066, 0.2129, 0.3365], ["Bi", "8f", 0.0624, 0.4065, 0.4395], ["Bi", "8f", 0.0844, 0.26, 0.9888], ["Bi", "8f", 0.1472, 0.0976, 0.7683], ["Bi", "8f", 0.1911, 0.4618, 0.7844], ["O", "8f", 0.004, 0.1069, 0.9242], ["O", "8f", 0.0597, 0.3657, 0.6054], ["O", "8f", 0.0644, 0.2834, 0.1392], ["O", "8f", 0.1019, 0.062, 0.2844], ["O", "8f", 0.1452, 0.2722, 0.4532], ["O", "8f", 0.1873, 0.0826, 0.6356], ["O", "8f", 0.2002, 0.4899, 0.6216], ["O", "8f", 0.2239, 0.1844, 0.1595]], "relaxed_in": "r²SCAN", "starting_structure": "a calculated one from the Materials Project"}, "values": {"stable_charges": null, "transition_levels": null, "formation_energy_with_fermi_level_at_valence_band_top_eV": null, "formation_energy_with_fermi_level_in_mid_gap_eV": null}, "ground_state": {"method": "r²SCAN", "program": "our DFT code", "energy_above_hull_meV_per_atom": 0, "magnetic_order": "none"}, "notes_on_the_results": {"notes": ["Charges from +4 to −2 were calculated, in a supercell of 56 atoms whose images lie 10.2 Å apart. There, at one mean-value k-point, away from Γ, VASP relaxed 64 defect structures with PBEsol, and then, with r²SCAN, the best at each charge that the defect held. A relaxation stops, often at its first step in the second functional, once it is predicted to gain under 4 meV more in the first or 8 meV in the second, and that gain is counted. One that runs out of steps may have up to 50 meV left. The size correction (after Kumagai and Oba) uses a static permittivity of 8 to 23 by axis. Of two sites it is on the one that is lowest at a charge of −2, by 0.09 eV in PBEsol. Its other charges were started only there, and on another site its levels may differ.", "The defect's levels aren't settled, since at a charge of +4, +2 and 0 the whole cell rearranged. Started from the same rearrangement, the perfect supercell gains nothing that matters in PBEsol, so the rearrangement is the defect's own, and reaches too far for this cell.", "The study goes on without counting those runs of the defect, so none of the numbers below is settled. That leaves no calculated state at a charge of +4, +2 and 0, though one there may be stable. It may lie far lower, so any formation energy below may be far too high, and any charge beyond those that were calculated is a guess. As the Fermi level rises through the gap, the defect's charge goes from +3 to +1, then −1, then −2. (+3/+1) isn't settled: at a charge of +2, a state that holds its electron may be missing. Whatever that state's energy, the charges +3 and +1 cross 0.58 eV above the valence-band top and 3.09 eV below the conduction-band bottom. The charge of +1 may not be stable at all, since the state at a charge of +2 may lie lower. (+1/−1) isn't settled: at a charge of 0, a state that holds its hole may be missing. The charge of +1 may not be stable at all, since the state at a charge of 0 may lie lower. (−1/−2) lies 1.32 eV above the valence-band top and 2.35 eV below the conduction-band bottom: its hole traps itself on and around one O (one with 1 Bi and 2 Ca neighbours). That comes from the closed shell's own orbital, counted from the band edge, which avoids the self-interaction that spreads such a carrier. This level moves with that edge, so HSE06's shift is no part of its depth. In our tests a carrier that spreads this far over its neighbours came out 0.2 to 0.3 eV too deep in a cell of the usual size.", "At a charge of −2, its 7 nearest O (at first 2.35 to 2.65 Å away) move by 0.1 to 0.4 Å outwards. At a charge of +1, with one unpaired electron and 94% of the atoms' spin on two O, one O atom nearby moves 1.3 Å towards the site, and then has 1 O at 1.34 Å, while one other O atom moves 0.7 Å away from the site. At a charge of +3, with one unpaired electron and 93% of the atoms' spin on three O, one O atom nearby moves 2.4 Å, into the empty site, and then has 2 O at 1.36 to 1.39 Å. At a charge of −1 the defect has the trapped hole. 31% of its orbital is on one O, with 25% on one Bi and 23% in all on two more O, up to 4.4 Å away. The first O's bond to Bi, of 2.02 Å, lengthens by 0.05 Å, and its 2 bonds to Ca, of 2.22 to 2.26 Å, lengthen by 0.05 Å. Of the atoms that hold it, two O close from 4.97 to 4.36 Å.", "Formation energy, not settled: 2.81 eV with the Fermi level in mid-gap (1.74 eV at the valence-band top and −0.86 eV at the conduction-band bottom), under the conditions of growth that favour the defect most, with a chemical potential, counted from the element at 0 K, of −5.61 eV for Ca, in equilibrium with O₂ gas at 1000 K and 1 bar and solid Bi₂O₃ from the Materials Project. Under the conditions that favour it least, it costs 1.40 eV more. Where the energy is below zero, the defect would form until it had moved the Fermi level.", "At a charge of −1 the defect can capture an electron from the conduction-band bottom, which frees 2.35 eV. Its luminescence isn't settled, since its levels aren't, so these numbers are only for information. The atoms then move, by 5.0 amu^½ Å in mass-weighted distance, and give 1.01 eV to phonons, so the emission peaks at 1.34 eV. Of that relaxation, 0.31 eV is the correction for the cell's size, mostly for the ions' polarisation beyond it. The motion and its forces are only those within the cell. By the forces that set off that motion, the phonons' mean energy is 45 meV, and so the Huang–Rhys factor is 23. That makes the band 0.50 eV wide at half its height in the cold, and 0.60 eV at 300 K. The two states' parabolas cross 0.44 eV up, which is the classical barrier to capture without light. Any error in HSE06's gap passes into these energies.", "At a charge of +4, +3, +2, +1 and 0 at least one starting structure didn't settle, or rearranged the whole cell, and is left out. At a charge of 0 or above, the vacancy's holes can bond the anions around it in many ways. So further starting structures brought those anions together, or moved one towards the empty site. The most promising new structures, if any, were also relaxed in r²SCAN, and count where it finds them clearly lower. A still lower one isn't ruled out.", "These further numbers aren't settled. States at a charge of +4, +2 and 0 aren't counted, since the whole cell rearranged. If they are counted, then by r²SCAN's own states, at +4, +3, +2, +1, 0, −1 and −2, without the trapped one, the metastable (+3/+2) lies 0.06 eV above the valence-band top, (+4/+2) lies 0.82 eV above the valence-band top, (+2/0) lies 1.04 eV above the valence-band top, (0/−2) lies 1.30 eV above the valence-band top and the metastable (0/−1) lies 1.45 eV above the valence-band top.", "The remaining notes are on the crystal's structure and ground state.", "Learned potentials relaxed some other structures of this formula and put them higher, and DFT didn't calculate them, so one may still be lower.", "The ground state's band edges weren't searched for again with spin–orbit coupling, so its gap with that may be too wide.", "Without spin–orbit coupling, a wide gap in r²SCAN of an oxide of Bi is typically within about 10% of the measured edge of absorption."]}, "run_times": {"this_property": ["Our DFT code, r²SCAN single point (56 atoms, 12 k-points): 10 s on 16 vCPUs (AMD EPYC).", "Our DFT code, HSE06 single point with band energies (56 atoms, 9 k-points, bands at 1 k-point): 4.9 min on 32 vCPUs (AMD EPYC).", "Our DFT code, r²SCAN single point with band energies (56 atoms, 3×3×3 k-mesh, bands at 4 k-points): 23 s on 16 vCPUs (AMD EPYC).", "Our DFT code, r²SCAN DFPT Γ-point phonons, permittivity and Born charges with their ground state (56 atoms, 12 k-points, further k-points of its own for the field's response): 6.2 min on 16 vCPUs (AMD EPYC).", "pydefect, finite-size charge corrections, 64 runs: 2 to 5 s each on 4 vCPUs (AMD EPYC), summing to 2.6 min.", "Its runs, timed or not, include those on the perfect crystal, and any on an element, but not those behind its hull of competing phases."]}}